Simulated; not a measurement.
{"formula": "Sm(IO3)3", "space_group": "P2_1/c", "property": "point defect", "of": {"defect": "F on O's site", "site": ["O", "4e", 0.3627, 0.6641, 0.0466]}, "method": {"name": "DD-RSH-CAM supercell at one k-point, with the atoms held where r²SCAN left them after a search in PBEsol, and corrected for its size", "program": "VASP 6.6.1, with our DFT code for the band gap and the permittivities, and pydefect 0.10.1 for the correction", "known_error": "Seventeen donors' levels were 0.19 eV from measured ones on average, but the six deeper than 0.1 eV were 0.4 off and the worst 1.7."}, "notes": ["VASP then ran DD-RSH-CAM on four of the defect's structures and on the perfect cell, with the atoms held. Those are the states that were stable in r²SCAN or might become so, and the hybrid hasn't tested any other charge. The valence-band top is the perfect cell's highest level, moved by r²SCAN's step from its k-point to the true top, and the gap of 6.5 eV is DD-RSH-CAM's by our DFT code. These values leave out spin–orbit coupling, which narrows the ground state's gap by 0.04 eV. The 4f electrons of Sm are held in the core, so any band edge, level or trapping that they would bring is left out. DD-RSH-CAM's share of exact exchange falls from 100% at short range to 28% at long range, which is the inverse of the crystal's electronic permittivity, and is half way between at 0.4 Å.", "Only the nearest neighbours are listed, so longer bonds may be left out.", "In our tests on nine oxides of Zn, Cd or main-group metals, DD-RSH-CAM's gap was always wider than the measured one, by 0.7 eV on average. So this gap may be too wide, and levels may lie nearer one edge or both than is given.", "The remaining notes are on the crystal's structure and ground state.", "Sm is calculated as trivalent, with its 4f electrons held in the core, so their moment and levels are left out. Its PAW file is pslibrary's, regenerated with an added f projector that was set by agreement with VASP.", "Sm's empty 4f level may really lie below the conduction band, and narrow the gap.", "The gap in r²SCAN is usually too narrow, unless a real 4f level lies inside it.", "The ground state's values with spin–orbit coupling are our DFT code's without it, plus the changes that VASP finds in r²SCAN, since our DFT code can't add it with our PAW files that hold 4f electrons in the core."], "caution": "Some of these results are doubtful; see the notes after them.", "values": {"host_band_gap_eV": 6.46, "stable_charges": [1, 0, -1], "transition_levels": [{"charges": "+1/0", "above_valence_band_eV": 3.39, "below_conduction_band_eV": 3.07}, {"charges": "0/-1", "above_valence_band_eV": 3.94, "below_conduction_band_eV": 2.52}]}, "structure": {"cell": {"a": 7.205, "b": 8.596, "c": 13.499, "beta": 99.6}, "sites": [["Sm", "4e", 0.1736, 0.2433, 0.1444], ["I", "4e", 0.1692, 0.7061, 0.112], ["I", "4e", 0.2681, 0.0223, 0.8904], ["I", "4e", 0.3282, 0.544, 0.8578], ["O", "4e", 0.0224, 0.5232, 0.3873], ["O", "4e", 0.0283, 0.1691, 0.4864], ["O", "4e", 0.1478, 0.6919, 0.825], ["O", "4e", 0.1586, 0.5274, 0.1824], ["O", "4e", 0.233, 0.2086, 0.8256], ["O", "4e", 0.3207, 0.0792, 0.0205], ["O", "4e", 0.338, 0.0285, 0.2327], ["O", "4e", 0.3627, 0.6641, 0.0466], ["O", "4e", 0.4745, 0.1727, 0.6354]], "relaxed_in": "r²SCAN", "starting_structure": "a calculated one from the Materials Project"}, "ground_state": {"method": "r²SCAN", "program": "our DFT code", "energy_above_hull_meV_per_atom": 6, "magnetic_order_without_4f_moments": "none"}, "notes_on_the_results": {"notes": ["Charges from +1 to −1 were calculated, in a supercell of 104 atoms whose images lie 11.2 Å apart. There, at one mean-value k-point, away from Γ, VASP relaxed twelve defect structures with PBEsol, and then, with r²SCAN, the best at each charge that the defect held. A relaxation stops, often at its first step in the second functional, once it is predicted to gain under 4 meV more in the first or 8 meV in the second, and that gain is counted. One that runs out of steps may have up to 50 meV left. The size correction (after Kumagai and Oba) uses a static permittivity of 7.9 to 9.7 by axis. Of three sites it is on the one that is lowest at a charge of +1, by 0.16 and 0.20 eV in PBEsol. Its other charges were started only there, and on another site its levels may differ. Of the nine sites that O has, only three were calculated.", "As the Fermi level rises through the gap, the defect's charge goes from +1 to 0, then −1. (+1/0) lies 3.39 eV above the valence-band top and 3.07 eV below the conduction-band bottom. (0/−1) lies 3.94 eV above the valence-band top and 2.52 eV below the conduction-band bottom.", "Counting from the valence-band top, the study from r²SCAN's energies, in HSE06's gap of 5.0 eV, has (+1/0) at 2.06 eV; (0/−1) unsettled at 3.18 eV. That puts (+1/0) 2.93 eV below HSE06's conduction-band bottom. That study's energy at a charge of 0 isn't plain r²SCAN's, whose self-interaction tends to spread a carrier. The trapped electron's energy is taken from its orbital, as calculated in the same structure without that carrier. Not all of that study's levels are settled.", "At a charge of +1, it has 1 I at 1.96 Å, where O had 1 I at 1.81 Å, and lies 0.5 Å off the site. At a charge of 0, with one unpaired electron and 77% of the atoms' spin on one I and one O, it has 2 I at 2.27 to 2.58 Å and 2 O at 2.71 Å, where O had 2 I at 1.81 to 2.72 Å and 2 O at 2.79 Å, and lies 0.3 Å off the site, and one O atom has moved 1.0 Å towards the defect's site. At a charge of −1, it has 2 I at 2.31 to 2.46 Å and 1 O at 2.71 Å, where O had 1 I at 1.81 Å and 1 O at 2.89 Å (of which 1 I is now 3.10 Å away), and lies 0.7 Å off the site, and one I atom has moved 0.7 Å away from the defect's site.", "At a charge of 0, DD-RSH-CAM leaves a force of 1.7 eV/Å, net of any in the perfect cell, on an atom, so that state might gain up to some tenths of an eV by relaxing. With self-interaction taken out, the study in r²SCAN traps an electron 2.93 eV from the conduction-band bottom, at a charge of 0. Methods can differ by half an eV or more on such a carrier, even on one structure.", "The remaining notes are on the crystal's structure and ground state.", "The crystal lies 6 meV per atom above another structure of this formula, one built by analogy with a form of PrI₃O₉, in space group P2_1/c too but with its atoms arranged differently."]}, "run_times": {"this_property": ["Our DFT code, r²SCAN DFPT permittivity and Born charges with their ground state (52 atoms, 18 k-points): 23 min on 16 vCPUs (Intel Xeon).", "Our DFT code, RPA@r²SCAN dielectric matrix at one q-point with its ground state (52 atoms, 2 k-points, 3,439 empty bands, 100 eV screening cutoff): 10 min on 16 vCPUs (Intel Xeon).", "Our DFT code, DD-RSH-CAM single point (52 atoms, 8 k-points): 7.2 min on 32 vCPUs (Intel Xeon).", "Our DFT code, DD-RSH-CAM's screened stand-in single point with band energies (52 atoms, 8 k-points, bands at 1 k-point): 5.8 min on 32 vCPUs (Intel Xeon).", "Our DFT code, r²SCAN single point (52 atoms, 18 k-points): 10 s on 16 vCPUs (AMD EPYC).", "Our DFT code, HSE06 single point with band energies (52 atoms, 8 k-points, bands at 1 k-point): 6.9 min on 32 vCPUs (Intel Xeon).", "Our DFT code, r²SCAN single point with band energies (52 atoms, 24 k-points, bands at 4 k-points): 12 s on 16 vCPUs (AMD EPYC).", "Our DFT code, r²SCAN DFPT Γ-point phonons, permittivity and Born charges with their ground state (52 atoms, 18 k-points): 83 min on 16 vCPUs (AMD EPYC).", "pydefect, finite-size charge corrections, 20 runs: 2 to 3 s each on 4 vCPUs, summing to 44 s.", "Its runs, timed or not, include those on the perfect crystal, and the semilocal search for the defect's structures."]}}